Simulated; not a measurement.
{"formula": "Ni2MnSn", "space_group": "Fm-3m", "property": "relaxed structure and ground state", "method": {"name": "rVV10", "program": "VASP 6.6.1", "in_general": "The crystal is relaxed with density functional theory in VASP, a plane-wave PAW code, using rVV10, a nonlocal van der Waals functional, with spin. DFT starts from a learned potential's guess (PET-MAD or PET-OMat) where that lies near the starting structure, and from the starting structure too where the guess goes far. A few collinear magnetic orders are tried wherever a moment survives, and the relaxation keeps the starting symmetry unless such an order lowers it. All this is at 0 K, for perfectly ordered crystals, without zero-point energy, spin–orbit coupling or a Hubbard U. VASP gives the energies, forces and stresses, and our own optimiser moves the atoms and the cell, with the stress corrected for the finite cutoff.", "caveats": ["This functional's exchange is a GGA's, which makes a magnetic insulator's gap far too narrow, or closes it. In our test rev-vdW-DF2 gave NiCl₂ 1.0 eV, where HSE06 gave 4.2."]}, "notes": ["This functional's exchange is a GGA's, which makes a magnetic insulator's gap far too narrow, or closes it. In our test rev-vdW-DF2 gave NiCl₂ 1.0 eV, where HSE06 gave 4.2."], "structure": {"cell": {"a": 6.081}, "sites": [["Ni", "8c", 0.25, 0.25, 0.25], ["Mn", "4a", 0, 0, 0], ["Sn", "4b", 0.5, 0.5, 0.5]], "relaxed_in": "rVV10", "starting_structure": "a measured one from the Crystallography Open Database", "before_relaxation": {"space_group": "Fm-3m", "cell": {"a": 6.06}, "sites": [["Ni", "8c", 0.25, 0.25, 0.25], ["Mn", "4a", 0, 0, 0], ["Sn", "4b", 0.5, 0.5, 0.5]]}}, "values": {"volume_Å3_per_atom": 14.06, "density_g_per_cm3": 8.59, "formation_energy_eV_per_atom": -0.095, "band_gap_eV": 0.0, "magnetic_order": "ferromagnetic", "net_spin_moment_μB_per_formula_unit": 4.0, "largest_atomic_spin_moment_μB": 3.47}, "measured": ["Measured at an unlisted temperature: a = 6.060 Å (Physica Status Solidi, Sectio A: Applied Research 76, K117, 1983; COD 1537755). The relaxed volume is 1.0% larger."], "notes_on_the_results": {"notes": ["Relaxed Ni₂MnSn: space group Fm-3m, 4 atoms in the primitive cell, 14.06 Å³ per atom, 8.59 g/cm³", "Neighbours: Ni has 4 Sn at 2.63 Å, 4 Mn at 2.63 Å and 6 Ni at 3.04 Å. Mn has 8 Ni at 2.63 Å and 6 Sn at 3.04 Å. Sn has 8 Ni at 2.63 Å and 6 Mn at 3.04 Å.", "Formation energy: −0.095 eV per atom, from ferromagnetic fcc Ni (space group Fm-3m), antiferromagnetic γ-Mn (space group I4/mmm, not its usual form) and grey Sn (space group Fd-3m).", "Magnetism: ferromagnetic, with a net moment of 4.00 μB per formula unit (μ₀M = 0.829 T). The moments within atomic spheres, whose radii are about 0.4 of each atom's shortest bond and so grow with it, are Ni 0.24, Mn 3.47 μB.", "This is the lowest state found from five collinear starts. On the structure relaxed from parallel spins, rougher runs with fewer k-points give the states these energies in meV per Mn, by the share of Mn–Mn pairs that are opposed: parallel, 0; 1/4 at 4.30 Å and half at 6.08 Å, +49; 2/3 at 4.30 Å and 1/3 at 6.08 Å, +56; half at 4.30 Å and all at 6.08 Å, +66. With each relaxed and with the full k-points, the best other state of short period lies 64 meV per Mn higher. An order that turns over less often, as with two layers up and two down, or unevenly, as with one spin in four, lies closer to parallel spins, at +49 meV per Mn in the rougher runs, but isn't counted as the best other state. The list leaves out further states, from +79 up.", "Band gap (rVV10): none, so it is a metal. The density of states at the Fermi level, averaged over about 0.1 eV, is 0.69 per eV per atom. Its spin polarisation is 29%, in favour of the minority spin."]}, "run_times": {"this_calculation": ["VASP, rVV10 single point, 6 runs (spin-polarised): from 20 s (4 atoms, 5×5×5 k-mesh, light settings) to 3.5 min (8 atoms, 500 k-points) on 16 vCPUs, summing to 9.2 min.", "VASP, rVV10 single point, 2 runs (16 atoms, 128 k-points, spin-polarised, light settings): 3.9 to 5.5 min each on 32 vCPUs (AMD EPYC).", "The learned potential PET-OMat, finite-difference Hessian to precondition DFT's relaxation, 3 runs: from 8 s (4 atoms) to 11 s (8 atoms) on 4 vCPUs (AMD EPYC), summing to 29 s.", "VASP, rVV10 relaxation, 3 runs (spin-polarised, 3 steps): from 2.4 min (4 atoms, 7×7×7 k-mesh) to 6.5 min (8 atoms, 196 k-points) on 16 vCPUs (AMD EPYC), summing to 13 min.", "VASP, rVV10 single point with band energies (4 atoms, 2,000 k-points, bands at 72 k-points, spin-polarised): 1.8 min on 16 vCPUs (AMD EPYC).", "Together these used 12 vCPU-hours."]}}